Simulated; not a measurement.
{"property": "binding energies and charge levels of a defect pair", "host": "Hf₀.₅Zr₀.₅O₂ in hafnia's polar orthorhombic form, with Hf and Zr in alternate (001) planes", "formula": "HfZrO4", "space_group": "Pc", "defect": "La on a site of Hf next to Sr on a site of Hf", "symbol": "La_Hf–Sr_Hf", "method": "The defects' values and the gaps are calculated by DFT, and not measured. The main ones are the hybrid HSE06's, with PBE0's and r²SCAN's beside them where those were obtained. The program is the DFT code, a plane-wave PAW code, at 420 eV, with one mean-value k-point in each supercell. In every functional the cell is held at r²SCAN's lattice, and the host's sites and the distances between them are r²SCAN's. At each charge r²SCAN relaxed many starts in the small cell (sites, bonds made or broken, spins and random moves), and the best of those in the main cell. HSE06 then relaxed the best few at the charges that might be stable, with further starts where a carrier might settle on one atom. PBE0, whose gap is wider, relaxed HSE06's lowest states again. Charged cells have Kumagai and Oba's correction (Phys. Rev. B 89, 195205), by our own code, with the static permittivity. Band edges are the perfect crystal's in the same functional, a hybrid's from a coarse mesh plus r²SCAN's change to a fine one, and they aren't shifted to the measured gap. As a check of the size, r²SCAN's lowest structures were relaxed again in the large cell. There is no spin–orbit coupling, dispersion term or vibrational energy. Each run's spin is collinear and fixed. Open shells with no net spin were tried only on dangling bonds in a covalent crystal, or where some moments had turned over by themselves. Holes on separate anions were mostly tried only with parallel spins, so their net spin is undecided.", "known_error": "Against 60 measured levels of pairs, most of them in Si and none a deep one in an oxide, this method's HSE06 missed by 0.09 eV on average and by at most 0.42, so close levels or spins may be in the wrong order, and 14 of the 60 came out metastable or at or beyond a band's edge. Against 18 measured binding energies HSE06 missed by 0.21 eV on average and by at most 0.74, nearly always binding too strongly. Other functionals' values weren't checked against measurements. Levels in wide-gap oxides and nitrides are probably less sure, since they move with the share of exact exchange. The large cell moved about 95% of r²SCAN's levels and bindings by 0.09 eV or less, though it tends to move a layered host's further. Searching 61 defects again, with three times the random moves, found a lower state in HSE06 for 5 of them, by 0.2 to 0.5 eV, and at 7 of 183 stable charges.", "definitions": "The two parts are nearest neighbours of their kinds of site, and an interstitial lies beside its partner or on an atom beside it. A binding energy is the separate parts' energy less the pair's, so it's positive where they attract. At a fixed charge the parts share it in the cheapest way that their counted states allow, which may leave a hole (h⁺) or an electron (e⁻) to the crystal. At a given Fermi level each has its own stable charge, and electrons come and go at that level. A neutral defect is the lowest of its neutral state and its charged ones with their carriers given to the crystal, at the band's edge or self-trapped. Each charge has the lowest sites, shape and spin that were found for it, so a level may join states on unlike sites. Levels are thermodynamic. Stable charges, structures and unlabelled values are HSE06's. A level at or just beyond an edge is of a localised state, and may lie inside the real gap, above all where HSE06's is too narrow. Another functional's values are for the same charges, from its own valence band, and may lie outside its own gap. They're left out where no such state was obtained in it, or its lowest isn't counted. A state isn't counted if a carrier has over 30% of its weight spread on the far half of the atoms, so shallow, hydrogen-like levels are missing, and such a donor or acceptor shows as charged across the gap. Nor is one in which the host breaks down at an extreme charge, by joining its anions with more holes than the parts bring or by further atoms leaving their sites, though most that have a milder charge's shape do count, as do most pairs with v_O at +2. Such states weren't searched in full. A state's energy is its cell's less the perfect cell's, with its electrons exchanged at the valence band's top and no reservoir for its atoms. Its nearest atoms are in Å from its middle. An atom's moment is the spin in its share of the cell, which can be a neighbour's dangling bond's. A small v is a vacancy.", "notes_with_values_in_HSE06_unless_they_name_another_method": ["At charges of +5 and above the search is much less sure in this polar host. In HSE06, like defects in polar HfO₂ and Hf₀.₅Zr₀.₅O₂ differed there by up to 2 eV.", "Some of these results are doubtful; see the notes after them."], "band_gap_eV": {"HSE06": 5.58, "PBE0": 6.35, "r2SCAN": 4.47}, "binding_energies": {"at_fixed_charge": [{"reaction": "La_Hf(+1) + Sr_Hf(+1) → La_Hf–Sr_Hf(+2)", "binding_eV": {"HSE06": 0.04, "PBE0": 0.04}}, {"reaction": "La_Hf(0) + Sr_Hf(+1) → La_Hf–Sr_Hf(+1)", "binding_eV": {"HSE06": 0.18, "PBE0": 0.18, "r2SCAN": 0.17, "r2SCAN_in_the_large_cell": 0.27}}, {"reaction": "La_Hf(0) + Sr_Hf(0) → La_Hf–Sr_Hf(0)", "binding_eV": {"HSE06": 0.21, "PBE0": 0.22, "r2SCAN": 0.19, "r2SCAN_in_the_large_cell": 0.19}}, {"reaction": "La_Hf(-1) + Sr_Hf(0) → La_Hf–Sr_Hf(-1)", "binding_eV": {"HSE06": -0.03, "PBE0": -0.03, "r2SCAN": -0.01, "r2SCAN_in_the_large_cell": 0.06}}, {"reaction": "La_Hf(-1) + Sr_Hf(-2) → La_Hf–Sr_Hf(-3)", "binding_eV": {"HSE06": -0.43, "PBE0": -0.44, "r2SCAN": -0.45, "r2SCAN_in_the_large_cell": -0.38}}], "by_fermi_level_in_HSE06": [{"fermi_level": "the host's own trapped hole's", "reaction": "La_Hf(+2) + Sr_Hf(+2) + 2 e⁻ → La_Hf–Sr_Hf(+2)", "doubt": "Undecided, since in HSE06 it would move by -0.6 eV with the rearranged states that aren't counted.", "binding_eV": {"HSE06": -0.26}}, {"fermi_level": "mid-gap", "reaction": "La_Hf(-1) + Sr_Hf(-2) → La_Hf–Sr_Hf(-3)", "binding_eV": {"HSE06": -0.43}}, {"fermi_level": "the conduction band's bottom", "reaction": "La_Hf(-1) + Sr_Hf(-2) → La_Hf–Sr_Hf(-3)", "binding_eV": {"HSE06": -0.43}}], "between_neutral_defects_in_HSE06": {"binding_eV": {"HSE06": 0.21}, "with_their_carriers_in_the_crystal": []}}, "stable_charges_in_HSE06": [2, 1, 0, -1, -3], "charge_transition_levels": [{"transition": "(+2/+1)", "above_valence_band_eV": {"HSE06": 0.46, "PBE0": 0.84}, "below_conduction_band_in_HSE06_eV": 5.12}, {"transition": "(+1/0)", "above_valence_band_eV": {"HSE06": 0.66, "PBE0": 1.04, "r2SCAN": 0.03, "r2SCAN_in_the_large_cell": 0.13}, "below_conduction_band_in_HSE06_eV": 4.92}, {"transition": "(0/-1)", "above_valence_band_eV": {"HSE06": 0.96, "PBE0": 1.36, "r2SCAN": 0.35, "r2SCAN_in_the_large_cell": 0.3}, "below_conduction_band_in_HSE06_eV": 4.62}, {"transition": "(-1/-3)", "above_valence_band_eV": {"HSE06": 1.39, "PBE0": 1.77, "r2SCAN": 0.58, "r2SCAN_in_the_large_cell": 0.59}, "below_conduction_band_in_HSE06_eV": 4.19}], "levels_of_metastable_charges_between": [{"transition": "(-1/-2)", "above_valence_band_eV": {"HSE06": 1.57, "r2SCAN": 0.59}, "below_conduction_band_in_HSE06_eV": 4.01}, {"transition": "(-2/-3)", "above_valence_band_eV": {"HSE06": 1.21, "r2SCAN": 0.57}, "below_conduction_band_in_HSE06_eV": 4.37}], "parts_alone": {"La_Hf": {"stable_charges_in_HSE06": [2, 1, 0, -1], "charge_transition_levels": [{"transition": "(+2/+1)", "above_valence_band_eV": {"HSE06": 0.4, "PBE0": 0.77, "r2SCAN": -0.23, "r2SCAN_in_the_large_cell": -0.2}, "below_conduction_band_in_HSE06_eV": 5.19}, {"transition": "(+1/0)", "above_valence_band_eV": {"HSE06": 0.6, "PBE0": 0.98, "r2SCAN": 0.01, "r2SCAN_in_the_large_cell": 0.01}, "below_conduction_band_in_HSE06_eV": 4.99}, {"transition": "(0/-1)", "above_valence_band_eV": {"HSE06": 0.73, "PBE0": 1.11, "r2SCAN": 0.15, "r2SCAN_in_the_large_cell": 0.17}, "below_conduction_band_in_HSE06_eV": 4.85}]}, "Sr_Hf": {"stable_charges_in_HSE06": [2, 1, 0, -2], "charge_transition_levels": [{"transition": "(+2/+1)", "above_valence_band_eV": {"HSE06": 0.59, "PBE0": 0.97, "r2SCAN": 0.0, "r2SCAN_in_the_large_cell": 0.0}, "below_conduction_band_in_HSE06_eV": 4.99}, {"transition": "(+1/0)", "above_valence_band_eV": {"HSE06": 0.7, "PBE0": 1.08, "r2SCAN": 0.04, "r2SCAN_in_the_large_cell": 0.05}, "below_conduction_band_in_HSE06_eV": 4.89}, {"transition": "(0/-2)", "above_valence_band_eV": {"HSE06": 1.19, "PBE0": 1.57, "r2SCAN": 0.36, "r2SCAN_in_the_large_cell": 0.37}, "below_conduction_band_in_HSE06_eV": 4.4}], "levels_of_metastable_charges_between": [{"transition": "(0/-1)", "above_valence_band_eV": {"HSE06": 1.37, "PBE0": 1.74, "r2SCAN": 0.36, "r2SCAN_in_the_large_cell": 0.36}, "below_conduction_band_in_HSE06_eV": 4.22}, {"transition": "(-1/-2)", "above_valence_band_eV": {"HSE06": 1.01, "PBE0": 1.39, "r2SCAN": 0.37, "r2SCAN_in_the_large_cell": 0.39}, "below_conduction_band_in_HSE06_eV": 4.57}]}}, "states": [{"method": "HSE06", "charge": 2, "stable_for_fermi_levels_eV": [0.0, 0.46], "net_spin_μB": 3, "structure": "One La lies on a 7-fold site of Hf, with 8 O at 2.25 to 2.77 Å. One Sr lies on a 7-fold site of Hf, with 8 O at 2.26 to 2.80 Å. Those two atoms are 3.71 Å apart. Of the host's other atoms, these have drawn together: O–O from 2.73 to 1.45 Å. Of the host's other atoms, these have drawn apart: O–Zr from 2.16 to 2.85 Å. Its largest moments, in μB, are 0.68 on O, 0.57 on O, 0.56 on O, 0.40 on O, 0.36 on O and 0.26 on O.", "energy_eV": {"HSE06": 21652.229}, "of_which_Kumagai_Oba_correction_eV": 0.02, "nearest_atoms": ["La 1.37 -1.25 -0.05", "Sr -1.37 1.25 0.05", "O 0.75 0.77 -0.85", "O -2.74 2.50 1.35", "O -0.02 -2.49 1.27", "O -2.05 -0.78 -0.82", "O 2.63 -2.79 -1.38", "O 2.70 -2.74 1.30", "O -2.89 2.45 -1.39", "O -0.20 -2.46 -1.43", "O -0.17 0.05 1.84", "O 0.05 2.82 1.32", "O 3.50 -0.24 -0.90", "O 0.04 2.77 -1.37", "O 2.55 0.01 1.81", "O -3.12 -0.24 1.67", "O 3.96 0.32 1.73", "O -2.76 -2.67 -1.28", "O 5.69 0.30 -0.73"], "next_state_found": {"method": "HSE06", "higher_by_eV": {"HSE06": 0.0}, "net_spin_μB": 1, "structure": "One La lies on a 7-fold site of Hf, with 8 O at 2.25 to 2.77 Å. One Sr lies on a 7-fold site of Hf, with 8 O at 2.26 to 2.80 Å. Those two atoms are 3.71 Å apart. Of the host's other atoms, these have drawn together: O–O from 2.73 to 1.45 Å. Of the host's other atoms, these have drawn apart: O–Zr from 2.16 to 2.85 Å. Its largest moments, in μB, are 0.68 on O, 0.57 on O, -0.56 on O, 0.39 on O, -0.36 on O and 0.26 on O. With opposed moments it may be a broken-symmetry stand-in, in which case the true spin state and the gaps to other spins may differ."}}, {"method": "HSE06", "charge": 1, "stable_for_fermi_levels_eV": [0.46, 0.66], "net_spin_μB": 2, "structure": "One La lies on a 7-fold site of Hf, with 8 O at 2.24 to 2.91 Å. One Sr lies 0.33 Å from a 7-fold site of Hf, with 8 O at 2.37 to 2.79 Å. Those two atoms are 3.74 Å apart. Of the host's other atoms, these have drawn together: Hf–O from 3.28 to 2.28 Å and O–O from 2.54 to 1.45 Å. Its largest moments, in μB, are 0.75 on O, 0.56 on O and 0.42 on O.", "energy_eV": {"HSE06": 21652.688}, "of_which_Kumagai_Oba_correction_eV": -0.086, "nearest_atoms": ["La 1.32 -1.33 0.07", "Sr -1.32 1.33 -0.07", "O 0.52 -3.19 -0.88", "O -0.04 -0.09 1.49", "O -0.11 -0.22 -1.45", "O -2.68 -0.03 1.31", "O 3.31 -2.37 -0.83", "O 2.07 -2.32 2.16", "O 2.80 0.12 1.38", "O -2.87 -0.05 -1.38", "O -0.34 2.37 1.94", "O 2.70 0.16 -1.34", "O 0.96 2.16 -0.81", "O -2.38 3.60 -0.82", "O -3.02 2.60 1.74", "O -0.53 -2.90 1.68", "O 3.16 2.73 -0.68"], "next_state_found": {"method": "HSE06", "higher_by_eV": {"HSE06": 0.03}, "net_spin_μB": 2, "structure": "One La lies on a 7-fold site of Hf, with 8 O at 2.31 to 2.80 Å. One Sr lies 0.46 Å from a 7-fold site of Hf, with 8 O at 2.22 to 2.62 Å. Those two atoms are 3.70 Å apart. Of the host's other atoms, these have drawn together: O–O from 2.54 to 1.45 Å. Its largest moments, in μB, are 0.69 on O, 0.60 on O, 0.35 on O, 0.21 on O and 0.10 on O."}}, {"method": "HSE06", "charge": 0, "stable_for_fermi_levels_eV": [0.66, 0.96], "net_spin_μB": 1, "structure": "One La lies on a 7-fold site of Hf, with 8 O at 2.30 to 2.97 Å. One Sr lies 0.47 Å from a 7-fold site of Hf, with 8 O at 2.22 to 2.68 Å. Those two atoms are 3.72 Å apart. Of the host's other atoms, these have drawn together: Hf–O from 3.55 to 2.89 Å and O–O from 2.54 to 1.45 Å. Its largest moments, in μB, are 0.58 on O and 0.37 on O.", "energy_eV": {"HSE06": 21653.352}, "of_which_Kumagai_Oba_correction_eV": 0, "nearest_atoms": ["La 1.45 -1.16 -0.07", "Sr -1.45 1.16 0.07", "O -2.65 2.52 1.34", "O -1.93 -0.86 -0.86", "O 0.07 -2.46 1.25", "O 3.42 -0.23 -0.92", "O 0.69 1.06 -0.87", "O 2.23 -0.26 1.96", "O -0.35 0.15 1.90", "O -2.79 2.48 -1.42", "O 2.72 -2.78 -1.39", "O -0.08 -2.47 -1.48", "O 2.83 -2.72 1.23", "O 0.23 2.38 -1.27", "O 0.20 2.79 1.29", "O -3.07 -0.28 1.64", "O -2.66 -2.73 -1.32"], "next_state_found": {"method": "HSE06", "higher_by_eV": {"HSE06": 0.1}, "net_spin_μB": 1, "structure": "One La lies on a 7-fold site of Hf, with 8 O at 2.25 to 2.92 Å. One Sr lies 0.36 Å from a 7-fold site of Hf, with 8 O at 2.36 to 2.76 Å. Those two atoms are 3.76 Å apart. Of the host's other atoms, these have drawn together: Hf–O from 3.28 to 2.29 Å and O–O from 2.54 to 1.45 Å. Its largest moments, in μB, are 0.77 on O."}}, {"method": "HSE06", "charge": -1, "stable_for_fermi_levels_eV": [0.96, 1.39], "net_spin_μB": 0, "structure": "One O lies between the sites, with 1 O at 1.44 Å, 1 Hf at 2.09 Å, 1 Zr at 2.16 Å and 1 Sr at 2.96 Å. One Sr lies 0.30 Å from a 7-fold site of Hf, with 8 O at 2.29 to 2.96 Å. One La lies on a 7-fold site of Hf, with 8 O at 2.31 to 2.85 Å. A 3-fold site of O is empty, 1.15 Å from the O, 1.83 Å from the Sr and 3.58 Å from the La. Of the host's other atoms, these have drawn together: O–Zr from 3.23 to 2.24 Å and Hf–O from 3.28 to 2.37 Å.", "energy_eV": {"HSE06": 21654.317}, "of_which_Kumagai_Oba_correction_eV": 0.144, "nearest_atoms": ["O -1.36 0.92 -0.57", "Sr -0.25 -1.62 0.44", "La 2.50 0.79 0.45", "O -1.63 2.33 -0.67", "Hf -3.00 0.76 0.71", "Zr -0.07 0.82 -2.29", "O 1.21 -0.48 -0.99", "O -1.55 -2.92 1.79", "O 1.14 2.10 1.78", "O 4.45 -0.18 -0.44", "O 0.77 -0.54 2.28", "O 3.30 -0.18 2.45", "O -1.72 -2.91 -0.97", "O 3.77 2.36 -0.92", "O 3.94 2.34 1.75", "O 1.24 -3.16 1.74", "O 0.88 2.13 -0.93", "O 1.13 -3.20 -0.96", "O -1.93 -0.24 2.13", "O -3.45 -0.84 -0.39", "O -1.47 2.26 1.73", "O -1.94 -0.19 -2.92"], "next_state_found": {"method": "HSE06", "higher_by_eV": {"HSE06": 0.07}, "net_spin_μB": 0, "structure": "One Sr lies on a 7-fold site of Hf, with 8 O at 2.33 to 3.10 Å. One La lies 0.44 Å from a 7-fold site of Hf, with 8 O at 2.19 to 2.64 Å. Those two atoms are 3.73 Å apart. Of the host's other atoms, these have drawn together: Hf–O from 3.55 to 2.85 Å and O–O from 2.54 to 1.46 Å."}}, {"method": "HSE06", "charge": -2, "stable_for_fermi_levels_eV": null, "net_spin_μB": 1, "structure": "One Sr lies on a 7-fold site of Hf, with 8 O at 2.31 to 2.97 Å. One La lies on a 7-fold site of Hf, with 8 O at 2.24 to 3.01 Å. Those two atoms are 3.68 Å apart. Its largest moments, in μB, are 0.58 on O and 0.37 on O.", "energy_eV": {"HSE06": 21655.888}, "of_which_Kumagai_Oba_correction_eV": 0.509}, {"method": "HSE06", "charge": -3, "stable_for_fermi_levels_eV": [1.39, 5.58], "net_spin_μB": 0, "structure": "One La lies on a 7-fold site of Hf, with 8 O at 2.25 to 3.02 Å. One Sr lies on a 7-fold site of Hf, with 8 O at 2.24 to 3.00 Å. Those two atoms are 3.63 Å apart.", "energy_eV": {"HSE06": 21657.099}, "of_which_Kumagai_Oba_correction_eV": 0.944, "nearest_atoms": ["La 1.31 -1.25 -0.01", "Sr -1.31 1.25 0.01", "O -2.21 3.07 -0.94", "O 0.49 -3.17 -0.87", "O -0.02 -0.16 1.49", "O -2.76 0.01 1.33", "O -0.17 -0.21 -1.51", "O 3.28 -2.29 -0.88", "O 2.04 -2.27 2.03", "O 0.68 2.26 -0.91", "O -0.58 2.26 2.11", "O 2.77 0.21 1.30", "O 2.63 0.29 -1.39", "O -2.95 -0.01 -1.40"], "next_state_found": {"method": "HSE06", "higher_by_eV": {"HSE06": 0.05}, "net_spin_μB": 0, "structure": "One La lies on a 7-fold site of Hf, with 8 O at 2.25 to 3.02 Å. One Sr lies on a 7-fold site of Hf, with 7 O at 2.22 to 2.49 Å. Those two atoms are 3.75 Å apart."}}], "search": {"charges_tried": [-8, -7, -6, -5, -4, -3, -2, -1, 0, 1, 2], "r2SCAN_relaxations_in_the_small_cell": 578, "r2SCAN_relaxations_in_the_main_cell": 82, "HSE06_relaxations": 76}, "host_crystal": {"lattice": "relaxed in r²SCAN", "primitive_cell_Å": ["0.0000 5.0513 0.0000", "-0.0078 0.0000 5.0786", "5.2656 0.0000 -0.0080"], "atoms_Å": ["Hf 0.1747 1.1744 0.0010", "Zr 5.1052 3.8692 2.5347", "Zr 2.4724 1.1821 2.5387", "Hf 2.8075 3.8769 -0.0031", "O 0.6838 2.1651 1.8207", "O 4.5383 2.8609 4.3656", "O 1.9054 2.1904 4.3696", "O 3.3166 2.8862 1.8166", "O 1.2180 4.8622 3.8199", "O 4.0558 0.1906 1.2611", "O 1.4230 4.8608 1.2651", "O 3.8508 0.1891 3.8159"], "static_permittivity_in_r2SCAN_xx_yy_zz": [20.5, 25.8, 24.5], "supercells": {"small": {"atoms": 96, "nearest_image_Å": 10.5}, "main": {"atoms": 144, "nearest_image_Å": 12.5, "matrix": [[-2, 1, -1], [1, -2, -1], [-1, -2, 1]], "k_point": [0.188, 0.187, -0.25]}, "large": {"atoms": 312, "nearest_image_Å": 16}}}, "notes_on_the_results": {"notes_with_values_in_HSE06_unless_they_name_another_method": ["La_Hf–Sr_Hf(+2) has another spin within 0.1 eV, so its spin is undecided.", "La_Hf–Sr_Hf(+2) has more bonds between the host's anions than at -3, so its further holes may be held by the rearranged host as much as by the defect.", "La_Hf–Sr_Hf(+1) has more bonds between the host's anions than at -3, so its further holes may be held by the rearranged host as much as by the defect.", "La_Hf–Sr_Hf(-1) has more of the host's atoms off their sites than at -3, so its further carriers may be held by the rearranged host as much as by the defect.", "As the cell gives it, La_Hf–Sr_Hf would also take the charge -5 within 0.5 eV of the conduction band. That isn't counted, as those electrons may be the host's own, and so may those of any level as near to that band.", "La_Hf–Sr_Hf(+1) has a state in which atoms of the host have joined or left their sites to take the further holes, which isn't counted. It would lie under the less positive charges for a Fermi level below 1.10 eV. The state that is given lies 0.57 eV above it.", "La_Hf–Sr_Hf(+2) has a state in which atoms of the host have joined or left their sites to take the further holes, which isn't counted. It would lie under the less positive charges for a Fermi level below 0.90 eV. The state that is given lies 0.67 eV above it.", "La_Hf(+2) has another spin within 0.1 eV, so its spin is undecided.", "As the cell gives it, La_Hf would also take the charge -3 and -5 within 0.5 eV of the conduction band. That isn't counted, as those electrons may be the host's own, and so may those of any level as near to that band.", "La_Hf(+1) has a state in which atoms of the host have joined or left their sites to take the further holes, which isn't counted. It would lie under the less positive charges for a Fermi level below 0.93 eV. The state that is given lies 0.53 eV above it.", "La_Hf(+2) has a state in which atoms of the host have joined or left their sites to take the further holes, which isn't counted. It would lie under the less positive charges for a Fermi level below 0.77 eV. The state that is given lies 0.60 eV above it.", "Sr_Hf(+2) has more bonds between the host's anions than at -2, so its further holes may be held by the rearranged host as much as by the defect.", "Sr_Hf(+1) has more bonds between the host's anions than at -2, so its further holes may be held by the rearranged host as much as by the defect.", "Sr_Hf(+2) has a state in which atoms of the host have joined or left their sites to take the further holes, which isn't counted. It would lie under the less positive charges for a Fermi level below 0.96 eV. The state that is given lies 0.63 eV above it.", "In HSE06 the host traps a hole by itself, 0.34 eV from the band's edge, so a further one that a defect holds no more than 0.05 eV deeper isn't counted."]}, "run_times": ["search of many r²SCAN relaxations, four at a time, in the small cell, 14 runs (96 atoms): 1,540 to 5,732 s each on 16 vCPUs (AMD EPYC).", "r²SCAN relaxation, in the main cell, 83 runs: 74 to 669 s each on 8 vCPUs (AMD EPYC, Intel Xeon).", "HSE06 band edges, in the primitive cell (12 atoms): 27 s on 32 vCPUs (AMD EPYC).", "r²SCAN band edges, in the primitive cell, 2 runs (12 atoms): 9 to 48 s each on 32 vCPUs (AMD EPYC).", "HSE06 relaxation, in the main cell, 77 runs: 7 to 43 s each on one H100.", "r²SCAN relaxation, in the large cell: 78 s on 32 vCPUs (AMD EPYC).", "r²SCAN relaxation, in the large cell, 8 runs: 7 to 17 s each on one H100.", "PBE0 relaxation, in the main cell, 9 runs: 6 to 17 s each on one H100.", "PBE0 band edges, in the primitive cell (12 atoms): 24 s on 32 vCPUs (AMD EPYC)."]}